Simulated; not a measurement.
{"formula": "Cs2TlYBr6", "space_group": "P2_1/c", "property": "refractive index and optical absorption", "method": {"name": "r²SCAN with spin–orbit coupling, by independent particles, with the shift that would give HSE06's gap without the coupling, and without excitons, local fields or phonons", "program": "dft", "known_error": "In our tests it missed 15 measured gaps of compounds of Tl, Pb or Bi by 0.4 eV on average, mostly too low, and eight refractive indices were 4% too high."}, "notes": ["Each transition is smeared by 0.1 eV, which limits how well an onset is placed.", "In our tests on five halides of Tl or Pb, HSE06's gap with the coupling was 0.4 to 1.0 eV narrower than the measured one.", "The remaining notes are on the crystal's structure and ground state.", "The gap of a halide in r²SCAN+rVV10 is typically 25 to 35% too narrow, by our tests.", "With spin–orbit coupling a gap in r²SCAN+rVV10 is usually too narrow, so it needn't be nearer the real one than the gap without."], "structure": {"cell": {"a": 7.804, "b": 8.564, "c": 13.978, "beta": 122.96}, "sites": [["Cs", "4e", 0.2208, 0.0769, 0.7533], ["Tl", "2a", 0, 0, 0], ["Y", "2d", 0.5, 0, 0.5], ["Br", "4e", 0.1647, 0.17, 0.4648], ["Br", "4e", 0.2945, 0.7174, 0.4635], ["Br", "4e", 0.3426, 0.0121, 0.2672]], "relaxed_in": "r²SCAN+rVV10", "starting_structure": "a calculated one from the Alexandria database"}, "values": {"refractive_index_at_long_wavelengths": 1.83, "electronic_permittivity": 3.34, "refractive_index_at_589_nm": 1.88, "refractive_index_at_589_nm_by_polarisation": {"at 11° from a": 1.87, "at 44° from c": 1.88, "along b": 1.89}, "birefringence_at_long_wavelengths": 0.019, "birefringence_at_589_nm": 0.021, "abbe_number": 22, "onset_of_direct_absorption_at_1_per_μm_eV": 4.33, "onset_above_band_gap_eV": 0.08, "onset_of_direct_absorption_at_10_per_μm_eV": 4.5, "direct_absorption_at_589_nm_per_μm": 0, "efficiency_of_an_ideal_solar_cell_0.5_μm_thick_by_direct_absorption_percent": 0.0}, "ground_state": {"method": "r²SCAN+rVV10", "program": "dft", "energy_above_hull_meV_per_atom": 22, "magnetic_order": "none"}, "notes_on_the_results": {"notes": ["Every transition is moved up by 0.52 eV, which without the coupling would make the least direct gap 4.64 eV, as in HSE06. The coupling narrows r²SCAN's least direct gap by 0.32 eV, to 3.80 eV, which the shift makes 4.33 eV. It narrows r²SCAN's band gap by 0.31 eV, and the same change turns the 4.56 eV in HSE06 into 4.25 eV.", "Up to 11 eV, the mean ε₂, smoothed by 0.1 eV, has peaks of 4.4 at 6.1 eV and 3.4 at 9.2 eV.", "Without the coupling, by the same functional and shift, absorption would reach 1 per μm at 4.64 eV, which is 0.08 eV above its band gap of 4.56 eV; the index at 589 nm would be 1.87; the Abbe number would be 24.2; a film's efficiency would be 0.0%."]}, "run_times": {"this_property": ["r²SCAN single point (20 atoms, 12 k-points): 23 s on 4 vCPUs (Intel Xeon).", "r²SCAN single point (20 atoms, 60 k-points): 15 s on 16 vCPUs (Intel Xeon).", "r²SCAN single point with band energies, 2 runs (20 atoms, 12 k-points): 16 s (bands at 31 k-points) and 34 s (bands at 57 k-points) on 16 vCPUs (Intel Xeon).", "HSE06 single point with band energies (20 atoms, 8 k-points, bands at 6 k-points): 32 s on 32 vCPUs (Intel Xeon).", "r²SCAN+SOC single point with band energies (20 atoms, 12 k-points, with a search for the band edges over many further k-points): 27 s on 16 vCPUs (Intel Xeon).", "r²SCAN+SOC single point with independent-particle optics (20 atoms, 24 k-points, 192-point k-mesh for the optics, 450 bands): 13 min on 16 vCPUs (Intel Xeon).", "r²SCAN single point with independent-particle optics (20 atoms, 24 k-points, 192-point k-mesh for the optics, 225 bands): 95 s on 16 vCPUs (Intel Xeon).", "r²SCAN single point with independent-particle optics (20 atoms, 24 k-points, 12-point k-mesh for the optics, 225 bands, k·p interpolation between the k-points): 2.7 min on 4 vCPUs (Intel Xeon).", "Together these used 4.7 vCPU-hours."]}}